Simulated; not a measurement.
{"formula": "TiAu4", "space_group": "Immm", "property": "relaxed structure and formation energy", "method": {"name": "r²SCAN", "program": "our DFT code", "known_error": "On alloys and other crystals with few anions or none in our tests, it missed measured formation enthalpies by 0.05 eV per atom and volumes by 1.5% on average. Its competing phases and elements may have used any of our builds. Put on one zero, their energies agreed within 0.13 meV per atom in nine of ten, but about one magnetic run in fifty ended in another state."}, "notes": ["The values with spin–orbit coupling rest on a further run, with no atom moved and the spins started along c. All the others leave it out. In our tests on six compounds, our DFT code and VASP differed by 0.01 eV per atom on average in the coupling's effect on the formation energy.", "The hull is built from a list of measured and predicted phases of these elements, in the same method. Most of those were relaxed by a learned potential and then loosely by DFT, which in a few left the potential's cell as it was.", "In our tests the cohesive energies of 22 transition metals missed by 0.4 eV per atom on average, and a compound carries its elements' errors in proportion.", "The states at the Fermi level are averaged over about 0.1 eV.", "A label such as Au1 counts that element's sites, in the structure's order.", "The formation energy is relative to ω-Ti (lower in r²SCAN than its usual form) and fcc Au.", "r²SCAN can give a metal moments that are too large, or that the real one lacks, and can choose the wrong order."], "caution": "Some of these results are doubtful; see the notes after them.", "values": {"formation_energy_eV_per_atom": -0.276, "energy_above_hull_meV_per_atom": 30, "cohesive_energy_eV_per_atom": 3.95, "band_gap_eV": 0.0, "states_at_fermi_level_per_eV_per_atom": 0.44, "unenhanced_sommerfeld_coefficient_mJ_per_K2_per_mol_of_atoms": 1.05, "density_g_per_cm3": 16.09, "volume_Å3_per_atom": 17.25, "magnetic_order": "ferromagnetic", "kind_of_order_is_decided_in_this_method": false, "net_moment_μB_per_formula_unit": 0.81, "formation_energy_with_spin_orbit_eV_per_atom": -0.292, "band_gap_with_spin_orbit_eV": 0.0, "states_at_fermi_level_with_spin_orbit_per_eV_per_atom": 0.48, "dimensions_of_bonding": 3, "is_polar": false, "nearest_neighbours_Å": {"Au–Au": 2.77, "Ti–Au": 2.83}, "neighbours": {"Ti": "10 Au at 2.83 Å and 2 Ti at 3.18 Å [cuboctahedron]", "Au1": "1 Ti at 2.83 Å and 11 Au at 2.86 to 3.18 Å [cuboctahedron]", "Au2": "8 Au at 2.77 to 3.18 Å and 4 Ti at 2.83 Å [cuboctahedron]"}, "lowest_mixture_of_other_formulas": [{"formula": "TiAu2", "space_group": "Cmcm", "share_of_atoms": 0.6, "formation_energy_eV_per_atom": -0.489, "structure_is_from": "our own calculations"}, {"formula": "Au", "share_of_atoms": 0.4}], "energy_above_that_mixture_meV_per_atom": 18}, "structure": {"cell": {"a": 3.178, "b": 3.785, "c": 14.343}, "sites": [["Ti", "2a", 0, 0, 0], ["Au", "4i", 0, 0, 0.1973], ["Au", "4i", 0, 0, 0.4033]], "relaxed_in": "r²SCAN", "before_relaxation": {"source": "a calculated one from the Alexandria database", "space_group": "Immm", "cell": {"a": 3.011, "b": 4.023, "c": 14.513}, "sites": [["Ti", "2a", 0, 0, 0], ["Au", "4i", 0, 0, 0.1964], ["Au", "4i", 0, 0, 0.4041]]}}, "notes_on_the_results": {"notes": ["DFT reaches this structure both by itself and after a learned potential has taken the relaxation's first steps. No distortion of lower symmetry was looked for, except any that an order of spins or orbitals brings, so the crystal may be unstable against one.", "The crystal lies 30 meV per atom above another structure of this formula, one from the Materials Project in space group I4/m. That structure has a formation energy of −0.305 eV per atom and 17.0 Å³ per atom, and is listed with 5 atoms in its primitive cell. On its own mesh of k-points, that structure's gap is zero in r²SCAN. The Materials Project or the COD lists a sample in that space group.", "The magnetic order is undecided, since the lowest states are too close to rank with confidence."]}, "run_times": {"relaxation_and_ground_state": ["The learned potential PET-MAD, first guess at the structure, which DFT may not use (5 atoms): 10 s on 4 vCPUs (AMD EPYC).", "Our DFT code, r²SCAN single point, 9 runs: from 7 s (5 atoms, 400 k-points, light settings) to 37 s (5 atoms, 1,024 k-points, spin-polarised) on 4 vCPUs, summing to 2.2 min.", "Our DFT code, r²SCAN single point, 8 runs (spin-polarised): from 17 s (10 atoms, 240 k-points, light settings) to 2.5 min (20 atoms, 400 k-points) on 16 vCPUs, summing to 6.2 min.", "Our DFT code, r²SCAN relaxation, 3 runs (spin-polarised): from 8 s (5 atoms, 480 k-points, 6 steps) to 69 s (20 atoms, 120 k-points, 5 steps) on 16 vCPUs, summing to 1.8 min.", "Our DFT code, r²SCAN relaxation, 2 runs (5 atoms, 160 k-points, spin-polarised): 10 s (2 steps) and 21 s (6 steps) on 4 vCPUs.", "Our DFT code, r²SCAN single point with band energies (5 atoms, 1,600 k-points, bands at 420 k-points, spin-polarised): 22 s on 16 vCPUs (Intel Xeon).", "Our DFT code, r²SCAN single point with density of states (5 atoms, 243 k-points, 1,944-point k-mesh for the density of states, spin-polarised): 10 s on 16 vCPUs (Intel Xeon).", "Our DFT code, r²SCAN+SOC single point with density of states (5 atoms, 243 k-points, 1,944-point k-mesh for the density of states): 29 s on 16 vCPUs (Intel Xeon).", "Together these used 2.6 vCPU-hours."]}}